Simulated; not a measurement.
{"formula": "Mg3ZnO4", "space_group": "Cmmm", "property": "point defect", "of": {"defect": "Li on Zn's site"}, "method": {"name": "DD-RSH-CAM supercell at one k-point, with the atoms held where r²SCAN left them after a search in PBEsol, and corrected for its size", "program": "VASP 6.6.1, with our DFT code for the band gap and the permittivities, and pydefect 0.10.1 for the correction", "known_error": "Four deep acceptors' levels were 0.4 to 1.2 eV deeper than measured."}, "notes": ["Charges from +1 to −1 were calculated, in a supercell of 96 atoms whose images lie 10.3 Å apart. There, at one mean-value k-point, away from Γ, VASP relaxed nine defect structures with PBEsol, and then, with r²SCAN, the best at each charge that the defect held. A relaxation stops, often at its first step in the second functional, once it is predicted to gain under 4 meV more in the first or 8 meV in the second, and that gain is counted. One that runs out of steps may have up to 50 meV left. The size correction (after Kumagai and Oba) uses a static permittivity of 12.0 to 12.8 by axis.", "This Li has no valence electron left to give once the defect's charge is −1, so at +1 the further holes are on the host's atoms. Only the nearest neighbours are listed, so longer bonds may be left out.", "In our tests on nine oxides of Zn, Cd or main-group metals, DD-RSH-CAM's gap was always wider than the measured one, by 0.7 eV on average. So this gap may be too wide, and levels may lie nearer one edge or both than is given.", "The remaining notes are on the crystal's structure and ground state.", "The gap in r²SCAN is typically 20 to 30% too narrow, by our tests."], "caution": "Some of these results are doubtful; see the notes after them.", "structure": {"cell": {"a": 5.965, "b": 8.44, "c": 2.987}, "sites": [["Mg", "2a", 0, 0, 0], ["Mg", "4f", 0.25, 0.25, 0.5], ["Zn", "2b", 0.5, 0, 0], ["O", "4h", 0.2452, 0, 0.5], ["O", "4i", 0, 0.2473, 0]], "relaxed_in": "r²SCAN", "starting_structure": "a calculated one from the Alexandria database"}, "values": {"host_band_gap_eV": 7.15, "stable_charges": [1, -1], "further_charges_may_be_stable": true, "transition_levels": [{"charges": "+1/-1", "above_valence_band_eV": 1.35, "below_conduction_band_eV": 5.79}]}, "ground_state": {"method": "r²SCAN", "program": "our DFT code", "energy_above_hull_meV_per_atom": 24, "magnetic_order": "none"}, "notes_on_the_results": {"notes": ["VASP then ran DD-RSH-CAM on three of the defect's structures and on the perfect cell, with the atoms held. Those are the states that were stable in r²SCAN or might become so, and the hybrid hasn't tested any other charge. The valence-band top is the perfect cell's highest level, moved by r²SCAN's step from its k-point to the true top, and the gap of 7.1 eV is DD-RSH-CAM's by our DFT code. DD-RSH-CAM's share of exact exchange falls from 100% at short range to 30% at long range, which is the inverse of the crystal's electronic permittivity, and is half way between at 0.3 Å.", "As the Fermi level rises through the gap, the defect's charge goes from +1 to −1. (+1/−1) lies 1.35 eV above the valence-band top and 5.79 eV below the conduction-band bottom. It takes more than one electron at once (negative U), and there the charge 0 lies 0.18 eV higher.", "Counting from the valence-band top, the study from r²SCAN's energies, in HSE06's gap of 5.3 eV, has (0/−1) at 1.06 eV. That puts (0/−1) 4.23 eV below HSE06's conduction-band bottom. That study's energy at a charge of 0 isn't plain r²SCAN's, whose self-interaction tends to spread a carrier. The trapped hole's energy is taken from its orbital, as calculated in the same structure without that carrier.", "At a charge of −1, it has 6 O at 2.14 to 2.18 Å, where Zn had 6 O at 2.13 Å. At a charge of +1, it has 6 O at 1.92 to 2.25 Å, where Zn had 6 O at 2.13 Å, and lies 0.3 Å off the site.", "At a charge of +1, DD-RSH-CAM leaves a force of 1.6 eV/Å, net of any in the perfect cell, on an atom, so that state might gain up to some tenths of an eV by relaxing. With self-interaction taken out, the study in r²SCAN traps a hole 1.06 eV from the valence-band top, at a charge of 0. Methods can differ by half an eV or more on such a carrier, even on one structure.", "No starting structure put a second hole into the first one's distortion, so a state with two may lie lower than any here, which would deepen its level or add one.", "Another form of this crystal is 1 meV per atom lower, so this one may be unstable to a distortion that this supercell can't hold."]}, "run_times": {"this_property": ["Our DFT code, r²SCAN DFPT permittivity and Born charges with their ground state (8 atoms, 120 k-points, further k-points of its own for the field's response): 13 s on 4 vCPUs (AMD EPYC).", "Our DFT code, RPA@r²SCAN dielectric matrix at one q-point with its ground state (8 atoms, 9 k-points, 675 empty bands, 150 eV screening cutoff): 15 s on 4 vCPUs (Intel Xeon).", "Our DFT code, DD-RSH-CAM single point (8 atoms, 105 k-points): 16 s on 16 vCPUs (Intel Xeon).", "Our DFT code, DD-RSH-CAM's screened stand-in single point with band energies (8 atoms, 105 k-points, bands at 4 k-points): 27 s on 16 vCPUs (Intel Xeon).", "Our DFT code, r²SCAN single point (8 atoms, 120 k-points): 3 s on 4 vCPUs (AMD EPYC).", "Our DFT code, HSE06 single point with band energies (8 atoms, 105 k-points, bands at 4 k-points): 17 s on 16 vCPUs (Intel Xeon).", "Our DFT code, r²SCAN single point with band energies (8 atoms, 250 k-points, bands at 4 k-points): 4 s on 4 vCPUs (AMD EPYC).", "Our DFT code, r²SCAN DFPT Γ-point phonons, permittivity and Born charges with their ground state (8 atoms, 120 k-points, further k-points of its own for the field's response): 10 s on 16 vCPUs (AMD EPYC).", "pydefect, finite-size charge corrections, 14 runs: 2 to 4 s each on 4 vCPUs (AMD EPYC), summing to 37 s.", "Its runs, timed or not, include those on the perfect crystal, and the semilocal search for the defect's structures."]}}